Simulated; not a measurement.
{"formula": "Ba3TaAs3O", "space_group": "Pnma", "property": "effective masses", "method": {"name": "r²SCAN+rVV10 without spin–orbit coupling or phonons, as the bare bands' conductivity masses, averaged over each edge's carriers at 300 K", "program": "The DFT code and BoltzTraP2 26.3.1", "known_error": "In our tests against HSE06 with spin–orbit coupling, r²SCAN's mean masses were 8% off for the electrons of 12 semiconductors and 13% off for the holes of nine, which were mostly too light."}, "notes": ["A carrier's mass is the harmonic mean over directions.", "The distance to the next band is the least at one k-point, among the states within 0.1 eV of the edge.", "Spin–orbit coupling on its heavy atoms can change the masses markedly.", "Coordinates of k are in the reciprocal axes of the conventional cell.", "The remaining notes are on the crystal's structure and ground state.", "The gap in r²SCAN+rVV10 is typically 20 to 30% too narrow, by our tests."], "structure": {"cell": {"a": 6.747, "b": 11.113, "c": 13.498}, "sites": [["Ba", "4c", 0.2228, 0.25, 0.1267], ["Ba", "8d", 0.2433, 0.546, 0.3681], ["Ta", "4c", 0.162, 0.25, 0.545], ["As", "4c", 0.2238, 0.25, 0.3656], ["As", "8d", 0.2355, 0.5558, 0.1169], ["O", "4c", 0.3864, 0.25, 0.9464]], "relaxed_in": "r²SCAN+rVV10", "starting_structure": "a measured one from the Crystallography Open Database"}, "values": {"electron_mass_mₑ": 0.9, "electron_masses_by_direction_mₑ": {"along a": 0.68, "along b": 0.78, "along c": 1.6}, "electron_density_of_states_mass_mₑ": 1.9, "effective_density_of_conduction_states_at_300_K_per_cm3": 6.4e+19, "conduction_bottom_at": "near k = (0, 0.37, 0.16)", "distance_to_the_next_conduction_band_eV": 0.0, "hole_mass_mₑ": 0.91, "hole_masses_by_direction_mₑ": {"along c": 0.53, "along a": 0.91, "along b": 3.1}, "hole_density_of_states_mass_mₑ": 1.3, "effective_density_of_valence_states_at_300_K_per_cm3": 3.6e+19, "valence_top_at": "Γ", "distance_to_the_next_valence_band_eV": 0.01}, "ground_state": {"method": "r²SCAN+rVV10", "program": "dft", "energy_above_hull_meV_per_atom": 0, "magnetic_order": "none"}, "run_times": {"this_property": ["r²SCAN+rVV10 single point with band energies, 6 runs (32 atoms, 8 k-points): from 21 s (bands at 18 k-points) to 2.5 min (bands at 320 k-points) on 16 vCPUs (AMD EPYC), summing to 10 min.", "r²SCAN+rVV10 single point with band energies (32 atoms, 8 k-points, bands at 1 k-point): 32 s on 4 vCPUs (AMD EPYC).", "BoltzTraP2, band interpolation and Boltzmann transport (32 atoms, 16 bands, 575 irreducible k-points): 7 s on 4 vCPUs (AMD EPYC).", "Together these used 2.8 vCPU-hours."]}}